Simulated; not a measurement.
{"formula": "Co3Pd5", "space_group": "Cmmm", "property": "magnetic ground state among collinear orders", "method": {"name": "r²SCAN", "program": "dft", "known_error": "On metals of V to Ni other than oxides and halides in our tests, it told rightly whether a magnet has a net moment or is an antiferromagnet in 82 of 96, made strong magnets' net moments 14% too large on average, and gave moments to 13 of 22 that have no magnetic order. Its competing phases and elements may have used one too. Put on one zero, their energies agreed within 0.13 meV per atom in nine of ten, but about one magnetic run in fifty ended in another state."}, "notes": ["The moments are spins alone, and a site's is that within a sphere whose radius is about 0.4 of its atom's shortest bond.", "A label such as Co1 counts that element's sites, in the structure's order.", "Moments that are too large can reverse the polarisation's sign, as they do in iron.", "r²SCAN puts the magnetic metals Cr, Fe and Co too low in energy beside many of their compounds, so one that has been made can seem unstable, most of all where that element is among its competing phases.", "In our tests r²SCAN made most magnetic metals' net moments too large, a few by over half. A weak moment can be several times too large, and even a large one may not be real."], "caution": "Some of these results are doubtful; see the notes after them.", "values": {"magnetic_order": "ferromagnetic", "kind_of_order_is_decided_in_this_method": true, "net_moment_μB_per_formula_unit": 7.67, "magnetisation_T": 0.81, "site_moments_μB": {"Co1": 2.21, "Co2": 2.2, "Pd1": 0.22, "Pd2": 0.36, "Pd3": 0.27}, "spin_polarisation_at_fermi_level_percent": -61, "list_of_orders": [{"order": "parallel spins", "energy_meV_per_magnetic_atom": 0}, {"order": "spins opposed in none of the Co1–Co2 pairs at 2.67 Å, none of the Co1–Co1 pairs at 3.69 Å and all of the Co2–Co2 pairs at 3.82 Å", "energy_meV_per_magnetic_atom": 50}, {"order": "spins opposed in none of the Co1–Co2 pairs at 2.67 Å, none of the Co1–Co1 pairs at 3.69 Å and half of the Co2–Co2 pairs at 3.82 Å", "energy_meV_per_magnetic_atom": 55}, {"order": "spins opposed in all of the Co1–Co2 pairs at 2.67 Å, none of the Co1–Co1 pairs at 3.69 Å and none of the Co2–Co2 pairs at 3.82 Å", "energy_meV_per_magnetic_atom": 129}]}, "structure": {"cell": {"a": 7.645, "b": 7.791, "c": 3.689}, "sites": [["Co", "2a", 0, 0, 0], ["Co", "4j", 0, 0.2474, 0.5], ["Pd", "2b", 0.5, 0, 0], ["Pd", "4e", 0.25, 0.25, 0], ["Pd", "4h", 0.2375, 0, 0.5]], "relaxed_in": "r²SCAN", "starting_structure": "a guess, made by putting other elements into another crystal's structure, and relaxing or resizing it with learned potentials"}, "ground_state": {"method": "r²SCAN", "program": "dft", "energy_above_hull_meV_per_atom": 46}, "notes_on_the_results": {"notes": ["By their coarse meshes of k-points, the list's energies can be several meV off.", "The polarisation is averaged over about 0.1 eV, and is negative since it favours the minority spin.", "Another structure of this formula, one from Alexandria in space group P4/mmm, lies 23 meV per atom below the crystal.", "This is the lowest state found from 16 collinear starts. The list's distances and energies, per Co, are from rougher runs with fewer k-points, on the structure relaxed from parallel spins. With the two compared states relaxed and with the full k-points, the best other state lies 46 meV per Co higher. The list leaves out further states, from +82 up."]}}